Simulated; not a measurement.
{"formula": "KYPdCl6", "space_group": "P312", "property": "band gap", "method": {"name": "HSE06, without phonons or spin–orbit coupling", "program": "dft", "known_error": "In our one test on a magnet of a 4d or 5d metal HSE06's gap was about 2 eV wider than the measured one, and in 44 magnetic insulators of 3d metals it missed by 0.7 eV on average."}, "notes": ["Whether the gap is direct is judged in the zone of the magnetic cell, which is twice as large as the crystal's primitive cell and folds its bands.", "Excitations within a partly filled d shell can absorb light far below this gap.", "The remaining notes are on the crystal's structure and ground state.", "r²SCAN+rVV10 can choose the wrong magnetic order, or give one to a crystal that really has none."], "structure": {"cell": {"a": 6.639, "c": 6.758}, "sites": [["K", "1a", 0, 0, 0], ["Y", "1d", "1/3", "2/3", 0.5], ["Pd", "1f", "2/3", "1/3", 0.5], ["Cl", "6l", 0.3709, 0.0125, 0.2801]], "relaxed_in": "r²SCAN+rVV10", "starting_structure": "a calculated one from the Alexandria database"}, "values": {"band_gap_eV": 2.75, "gap_type": "indirect, but nearly direct", "least_direct_gap_eV": 2.77}, "ground_state": {"method": "r²SCAN+rVV10", "program": "dft", "energy_above_hull_meV_per_atom": 66, "band_gap_eV": 1.55, "magnetic_order": "antiferromagnetic"}, "run_times": {"this_property": ["HSE06 single point with band energies (18 atoms, 32 k-points, bands at 2 k-points, spin-polarised): 2.4 min on 16 vCPUs (Intel Xeon)."]}}